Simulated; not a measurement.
{"formula": "Mn3OF5", "space_group": "P1", "property": "plasma frequency and Fermi velocity", "method": {"name": "r²SCAN+U (U = 1.7 eV on Mn)", "program": "The DFT code and BoltzTraP2 26.3.1", "known_error": "In our tests on 28 metals, its plasma frequencies missed the measured ones by 13% in the median and were mostly too high, most of all in the magnets Fe and FeSn, at 1.7 and 2.6 times the measured."}, "notes": ["BoltzTraP2 interpolated the bands from 1388 irreducible k-points. The sums over the Fermi surface are at 300 K, without spin–orbit coupling. The plasma frequency is Drude's, unscreened. All electrons are taken to have one mean free path λ, which isn't calculated. Correlations that make electrons heavier are left out.", "These figures depend on the U, and this method can leave a real Mott insulator metallic.", "These are the figures of the magnetic order that is given, and can change much with that order.", "The remaining notes are on the crystal's structure and ground state.", "r²SCAN+U can choose the wrong magnetic order, or give one to a crystal that really has none."], "caution": "Some of these results are doubtful; see the notes after them.", "structure": {"cell": {"a": 5.796, "b": 5.808, "c": 7.464, "alpha": 73.66, "beta": 73.03, "gamma": 70.84}, "sites": [["Mn", "1a", 0, 0, 0], ["Mn", "1a", 0.0116, 0.0249, 0.5], ["Mn", "1a", 0.3188, 0.3387, 0.1773], ["Mn", "1a", 0.3616, 0.3549, 0.6707], ["Mn", "1a", 0.6786, 0.655, 0.8226], ["Mn", "1a", 0.7007, 0.6412, 0.3487], ["O", "1a", 0.5952, 0.558, 0.6183], ["O", "1a", 0.9841, 0.3648, 0.3365], ["F", "1a", 0.0517, 0.6637, 0.6743], ["F", "1a", 0.1253, 0.1324, 0.6995], ["F", "1a", 0.2302, 0.2405, 0.9714], ["F", "1a", 0.3113, 0.698, 0.9939], ["F", "1a", 0.4016, 0.945, 0.3344], ["F", "1a", 0.4395, 0.4241, 0.3696], ["F", "1a", 0.65, 0.0307, 0.6857], ["F", "1a", 0.6789, 0.2958, 0.0078], ["F", "1a", 0.7737, 0.741, 0.055], ["F", "1a", 0.9179, 0.9, 0.3019]], "relaxed_in": "r²SCAN+U (U = 1.7 eV on Mn)", "starting_structure": "a calculated one from the Materials Project"}, "values": {"plasma_frequency_eV": 0.58, "rms_fermi_velocity_1e5_m_per_s": 0.88, "resistivity_times_mean_free_path_1e-16_ohm_m2": 143, "lowest_plasma_frequency_eV": 0.43, "highest_plasma_frequency_eV": 0.76, "resistivity_times_mean_free_path_along_best_axis_1e-16_ohm_m2": 91.8, "resistivity_times_mean_free_path_along_worst_axis_1e-16_ohm_m2": 224, "spin_polarisation_of_current_percent": 100}, "ground_state": {"method": "r²SCAN+U", "program": "dft", "energy_above_hull_meV_per_atom": 43, "magnetic_order": "ferrimagnetic", "kind_of_order_is_decided_in_this_method": false}, "notes_on_the_results": {"notes": ["The plasma frequency is 0.76 eV at 20° from [111], 0.49 at 7° from [10−1] and 0.43 at 16° from the normal to the ac plane, with a root mean square of 0.58.", "The resistivity times λ is 91.8 × 10⁻¹⁶ Ω m² at 21° from a, 178 at 16° from the normal to the ab plane and 224 at 15° from the normal to the ac plane, with a harmonic mean of 143.", "The mean plasma frequency is 0.58 eV for the majority spin and 0.00 eV for the minority spin, which add in squares. In these sums the two spins have 0.20 and 0.00 states per eV and atom. With one relaxation time, the current's spin polarisation is 100%, in favour of the majority spin.", "In this method it has few carriers, whose number rests on a slight overlap of the bands, so these figures are only rough.", "The remaining notes are on the crystal's structure and ground state.", "Another structure of this formula, one from the Materials Project in space group C2/m, lies 22 meV per atom below the crystal.", "The magnetic order is undecided, since the lowest states are too close to rank with confidence.", "The crystal comes out as a metal with its U, which suits insulators: a U favours moments, and an order of charges or orbitals that would open a gap can be missed."]}, "run_times": {"this_property": ["r²SCAN+U single point with band energies, 7 runs (18 atoms, 432 k-points, spin-polarised): from 2.3 min (bands at 320 k-points) to 9.1 min (bands at 463 k-points) on 16 vCPUs (Intel Xeon), summing to 29 min.", "BoltzTraP2, band interpolation and Boltzmann transport, 3 runs (18 atoms, 3 bands): from 3 s (170 irreducible k-points) to 9 s (1,388 irreducible k-points) on 4 vCPUs (AMD EPYC), summing to 16 s.", "Together these used 7.8 vCPU-hours."]}}